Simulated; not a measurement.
{"what": "Modifying a surface, as before an etch: added HCl, on Ge(111), with one H on each top Ge atom", "coverage": "1 HCl molecule in the cell, which is 0.8 per nm², or 1/9 for each (1×1) cell of the unreconstructed face", "series": "The coverage changes, through 1, 2, 3, 4 and 6 in the cell.", "method": "Plane-wave PAW DFT in our DFT code, with a smooth cutoff centred on 570 eV, a Γ-centred 3×3 mesh, a dipole correction, and Gaussian smearing of 0.02 eV, extrapolated to zero. Slabs and gases were relaxed in r²SCAN+rVV10. RPBE, rev-vdW-DF2 and HSE06 are single points on the r²SCAN+rVV10 structures and lattice, and of those only rev-vdW-DF2 has dispersion. The cell keeps the untreated lattice, so a modified layer can be strained. Energies have no zero-point, thermal or spin–orbit terms, and none is a barrier. Each slab's energy had a search for lower electronic states, spin-polarised ones included (a lighter one in HSE06). Each gas is the lowest of a few shapes, in each functional's own lowest spin, which needn't be the measured ground state.", "starting_surface": "Ge₅₄H₁₈, over 124.7 Å². The slab was cut from the bulk crystal, with 3 bilayers and an H-capped back. The lowest bilayer and its H are held.", "search": "Basin hopping with short anneals, on the learned potentials PET-MAD-XS and PET-MAD-S (1.6), which have no spin, tried 4,413 structures, with the added atoms on the surface, in its bonds and beneath it. The lowest structures on like materials and with other added elements were also tried here, first on a learned potential. The surface's own atoms could move, but none was added or lost. A structure didn't count if a molecule had come off (but for a hydride that hydrogen bonds hold), if two like added atoms had bonded, if one lay among the held atoms, or if it stood over 6 Å above the starting top. DFT calculated 6 of them and relaxed 5, with PET-MAD-S choosing the optimiser's steps. The lowest in this cell needn't be the real surface's form, nor one that it can reach.", "known_errors": "This kind's check against measurements passed for structures, and missed for energies and levels. In r²SCAN+rVV10, 25 bond lengths of adatoms on metals, Si and Ge were off by a mean 1.3% (0.03 Å), and the commonest site was right in all 30 layers, though for I on Ni(100) the lowest structure was a rebuilt one, and not the measured overlayer. It overbound H, O, Cl and I on metals by a mean 12% of the bond to the free atom (0.41 eV in 14 cases, against a mark of 8%), and by 28% in the four with a halogen. On those 14, rev-vdW-DF2 erred by 12% and RPBE by 5%. They take the lowest calculated coverage, which can be below the measured one. In r²SCAN+rVV10, eight changes of a work function, ionisation energy or electron affinity were off by a mean 38% (0.51 eV, against a mark of 25%), and 11 of 12 measured signs were right. The largest error was 87% (2.6 eV), for O on diamond, where the search found a rebuilt layer that the real surface needn't have. No binding energy was checked on a semiconductor. Against nine measured enthalpies of reactions among main-group gases, the bare electronic energies were off by a mean 2% (0.16 eV) in r²SCAN+rVV10, 8% in RPBE, 5% in rev-vdW-DF2 and 2% in HSE06. Against four of tungsten's fluorides, which also lack spin–orbit coupling, r²SCAN+rVV10 overbound by a mean 7% (0.9 eV). Removal energies haven't been checked against measurements, and aren't etch rates. They can jump by several eV between coverages, with how well the hole heals. Of about 1,600 whose remaining atoms another calculation also reached, a fifth were over 10% lower with the rest in its lowest known form. RPBE's removal energies can be far below the others'. In one test each on Si, TiN and HfO₂, relaxing the slabs in RPBE at its own volume raised them by 1, 5 and 19% (up to 0.65 eV), which closed under a fifth of that difference. A second search, twice as hard and from another seed, ended over 0.05 eV a cell above or below the first in 3 of 78 plain overlayers, and in 33 of 76 rebuilt layers. Those 33 differed by a median 3% of the mean reaction energy (0.04 eV), and four by over 10%. On the same structures and one k-point, VASP differed from our DFT code by a mean 0.7% in both 173 reaction energies (0.01 eV) and 100 removal energies (0.03 eV). Lower structures can still have been missed. A rebuilt layer's shift of levels depends on the structure that its search ended in, which all the methods share. In 76 such layers a second search moved it by a mean 22% (0.24 eV) in r²SCAN+rVV10, and by up to 2 eV, with a change of sign. It moved 78 plain overlayers' shifts by a mean 4%, and seven of those by 0.05 to 0.5 eV.", "lowest_structure_in_r²SCAN+rVV10": "Back bonds broken in the cell: 1. Added atoms that lie beneath a neighbour: 0. Atoms other than H, N, O, S and halogens that lie over 1.2 Å from the starting places that they best match: 1 Ge (up to 1.4 Å). Still whole: 0 of the 1 HCl. A whole HCl that only dispersion holds didn't count, and would probably be lower.", "reaction_energies_eV (negative is downhill)": [{"reaction": "HCl(g) → HCl(surface, split or whole)", "mean_from_the_starting_surface": {"r²SCAN+rVV10": 0.02, "RPBE": 0.27, "rev-vdW-DF2": 0.0, "HSE06": 0.21}, "methods_on_its_sign": "too near zero to tell"}], "taking_off_an_atom": {"about": "The energy to take one atom of the surface into the gas, alone or with ligands from within 5 Å. PET-MAD-S ranked up to 12 unlike atoms that have enough within that reach, mostly with only their own and the nearest others, and DFT relaxed what the easiest of those left behind. That had no further search, so each value is an upper bound on its reaction's energy in this cell. A lone atom was taken from a modified site. Bonds and moves are net changes, since a like atom can drop into the hole. Only these products were tried.", "from_this_surface": [{"leaves_as": "GeCl(g)", "its_unpaired_electrons_in_r²SCAN+rVV10": 1, "energy_eV": {"r²SCAN+rVV10": 4.54, "RPBE": 3.29, "rev-vdW-DF2": 3.81, "HSE06": 4.31}, "methods_on_the_sign": "they agree", "bonds_cut": {"Ge–Ge": 3, "Ge–H": 1, "Ge–Cl": 1}, "net_bonds_gained_by_the_rest": {"Ge–H": 2}, "its_ligands": "It had none of its 1 ligand, and took 1 from other atoms.", "atoms_tried": 2, "largest_move_of_the_rest_Å": 2.1, "doubts": ["Some of these results are doubtful; see the notes after them."], "with_the_rest_in_its_lowest_known_form": {"about": "Another calculation reached a lower structure of the remaining atoms, by taking GeH₃ off the surface with added H (4 in the cell). Getting there from this one may take several hops, which weren't calculated.", "energy_eV": {"r²SCAN+rVV10": 3.45, "RPBE": 2.48, "rev-vdW-DF2": 2.99, "HSE06": 3.21}, "doubts": ["Some of these results are doubtful; see the notes after them."], "notes_on_the_results": {"doubts": ["It has little or no gap in r²SCAN+rVV10, and the mesh was chosen for a slab with one."]}}, "notes_on_the_results": {"doubts": ["It has little or no gap in r²SCAN+rVV10, and the mesh was chosen for a slab with one."]}}], "from_the_starting_surface": [{"leaves_as": "GeH(g)", "its_unpaired_electrons_in_r²SCAN+rVV10": 1, "energy_eV": {"r²SCAN+rVV10": 5.63, "RPBE": 4.2, "rev-vdW-DF2": 4.74, "HSE06": 5.51}, "methods_on_the_sign": "they agree", "bonds_cut": {"Ge–Ge": 3}, "its_ligands": "It had 1 of its 1 ligand already.", "atoms_tried": 2, "largest_move_of_the_rest_Å": 0.19, "doubts": ["Some of these results are doubtful; see the notes after them."], "notes_on_the_results": {"doubts": ["It has little or no gap in r²SCAN+rVV10, and the mesh was chosen for a slab with one."]}}]}, "the_modified_layer": {"about": "All in r²SCAN+rVV10, as means over each group. For the surface's own atoms, two numbers are the values before and after the modification. Bonds are judged by distance. A back bond joins two of the starting surface's atoms, other than H and terminal groups, and counts as broken once it's 25% longer or another atom has gone into it. ICOHP (more negative for a stronger covalent bond, and not a bond energy) and the bond order ICOBI come from our DFT code's own, still provisional projection, and compare only between bonds of the same elements. Bader's charges are left out where their basins are in doubt. Löwdin's depend on the projection, and show only trends.", "added_atoms": [{"atoms": "1 Cl, bonded to 1 Ge", "height_over_those_Å": 2.21, "Bader_charge_e": -0.58, "Löwdin_charge_e": -0.29, "Cl–Ge": {"length_Å": 2.214, "ICOHP_eV": -5.71, "ICOBI": 0.81}}, {"atoms": "1 H, bonded to 1 Ge", "height_over_those_Å": 1.55, "Bader_charge_e": -0.35, "Löwdin_charge_e": -0.07, "H–Ge": {"length_Å": 1.551, "ICOHP_eV": -5.88, "ICOBI": 0.86}}], "lowest_and_highest_added_atom_over_the_starting_top_Å": [-3.31, 1.28], "mean_distance_to_the_nearest_like_added_atom_Å": {"H": 12.0, "Cl": 12.0}, "the_surface's_atoms": [{"atoms": "1 Ge, bonded to 1 Cl of the added atoms", "rise_Å": 1.39, "Bader_charge_e": [0.0, 0.47], "change_of_Löwdin_charge_e": 0.28, "back_bonds_an_atom": {"before": 4.0, "kept": 3.0, "broken": 1.0}, "kept_back_bonds": {"to": "Ge", "length_Å": [2.438, 2.477], "ICOHP_eV": [-5.29, -5.14], "ICOBI": [0.904, 0.864]}}, {"atoms": "1 Ge, bonded to 1 H of the added atoms", "rise_Å": -0.1, "Bader_charge_e": [0.0, 0.28], "change_of_Löwdin_charge_e": 0.07, "back_bonds_an_atom": {"before": 4.0, "kept": 3.0, "broken": 1.0}, "kept_back_bonds": {"to": "Ge", "length_Å": [2.449, 2.437], "ICOHP_eV": [-5.25, -5.33], "ICOBI": [0.889, 0.903]}}], "broken_back_bonds_in_the_cell": 1}, "levels_eV": {"about": "The edges are the highest filled and lowest empty levels on the mesh, from the vacuum over the top face. The whole slab's are often states of its untreated back, so the upper half's take only levels with a third or more of their weight above about the starting slab's middle, and can jump by 1 eV or more as a level crosses that share. They are a thin slab's, which may be surface states, and aren't the bulk's ionisation energy or electron affinity.", "edges": {"r²SCAN+rVV10": {"before": {"whole_slab": [-4.54, -3.73], "upper_half": [-4.54, -3.73]}, "after": {"whole_slab": [-5.08, -4.26], "upper_half": [-5.08, -4.26]}}, "HSE06": {"before": {"whole_slab": [-4.7, -3.52], "upper_half": [-4.7, -3.52]}, "after": {"whole_slab": [-5.26, -4.06], "upper_half": [-5.26, -4.06]}}}, "rise_of_the_vacuum_level_over_the_held_atoms'_potential": {"r²SCAN+rVV10": 0.52, "RPBE": 0.5, "rev-vdW-DF2": 0.5, "HSE06": 0.54}}, "other_structures": {"others_that_r²SCAN+rVV10_relaxed_to_within_0.01_to_0.2_eV_a_cell": 0}, "structure": {"about": "Relaxed in r²SCAN+rVV10, in Cartesian Å, and without its 27 deepest atoms.", "cell": [[12.0, 0.0, 0.0], [-6.0, 10.392, 0.0], [0.0, 0.0, 30.0]], "added": ["Cl -2.00 8.09 13.65", "H -2.00 8.08 9.06"], "others": ["H 7.41 6.59 12.48", "H 0.59 6.59 12.48", "H 4.00 0.68 12.48", "H 8.00 0.00 12.37", "H -2.00 3.47 12.37", "H 0.00 0.00 12.37", "H 6.01 3.46 12.35", "H 1.99 3.46 12.35", "H 4.00 6.95 12.35", "Ge -2.00 8.08 11.44", "Ge 7.88 6.86 11.04", "Ge 0.12 6.86 11.04", "Ge 4.00 0.14 11.04", "Ge 8.00 0.00 10.83", "Ge 10.00 3.46 10.83", "Ge 12.00 0.00 10.83", "Ge 6.01 3.46 10.81", "Ge 4.00 6.94 10.81", "Ge 1.99 3.46 10.81", "Ge 4.00 4.62 10.05", "Ge 10.00 1.16 10.04", "Ge 8.01 4.63 10.04", "Ge -0.01 4.63 10.04", "Ge 6.01 8.09 10.04", "Ge 1.98 8.09 10.04", "Ge 6.00 1.14 10.04", "Ge 2.00 1.14 10.04", "Ge 4.00 4.62 7.61", "Ge 10.00 1.16 7.61", "Ge 8.00 4.63 7.61", "Ge 0.00 4.63 7.61", "Ge 6.00 8.08 7.61", "Ge 1.99 8.08 7.61", "Ge 5.99 1.15 7.61", "Ge 2.00 1.15 7.61", "Ge -2.00 8.08 7.51", "Ge 8.00 2.31 6.80", "Ge 0.00 2.31 6.80", "Ge 4.00 9.24 6.80", "Ge 2.00 5.77 6.79", "Ge 6.00 5.77 6.79", "Ge 4.00 2.31 6.79", "Ge -2.00 5.76 6.78", "Ge 0.01 9.25 6.78", "Ge -4.02 9.25 6.78"]}, "run_times": ["r²SCAN+rVV10 relaxation of the starting surface in our DFT code, with other functionals' single points (72 atoms): 608 s on 16 vCPUs (AMD EPYC).", "r²SCAN+rVV10 relaxations of a gas in our DFT code, with other functionals' single points, 3 runs (2 atoms): 291 to 582 s each on 8 vCPUs (AMD EPYC).", "relaxations with the treatment undone, on the learned potential PET-MAD-S (1.6): 19 s on 16 vCPUs (Intel Xeon 6975P-C).", "r²SCAN+rVV10 relaxations of the surfaces that products leave behind, in our DFT code, with other functionals' single points, 3 runs (70 to 72 atoms): 3,005 to 4,086 s each on 16 vCPUs (AMD EPYC, AMD EPYC 9755).", "HSE06 single points in our DFT code, from r²SCAN+rVV10's states (70 atoms): 98 s on one H200.", "a look for atoms to remove, on the learned potential PET-MAD-S (1.6): 20 s on 16 vCPUs (Intel Xeon).", "basin hopping on the learned potentials PET-MAD-XS and PET-MAD-S (1.6), 2 runs (74 atoms): 489 to 668 s each on 16 vCPUs (AMD EPYC, Intel Xeon).", "r²SCAN+rVV10 relaxations of a coverage's candidates in our DFT code, with other functionals' single points (74 atoms): 1,580 s on 16 vCPUs (Intel Xeon).", "relaxations with a learned potential, and not DFT, 2 runs (74 atoms): 1 s each on one shared H100.", "HSE06 single points in our DFT code, from r²SCAN+rVV10's states, 2 runs (72 atoms): 52 to 96 s each on one H100."]}